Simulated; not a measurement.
{"formula": "GdInCl6", "space_group": "C2", "property": "magnetic ground state among collinear orders", "method": {"name": "r²SCAN+rVV10", "program": "dft", "known_error": "On compounds whose moments are Gd's in our tests, it told rightly whether a magnet has a net moment or is an antiferromagnet in 74 of 88, and gave a net moment to 14 of the 68 antiferromagnets. Its competing phases and elements may have used any of our builds. Put on one zero, their energies agreed within 0.13 meV per atom in nine of ten, but about one magnetic run in fifty ended in another state."}, "notes": ["The moments are spins alone, and a site's is that within a sphere whose radius is about 0.4 of its atom's shortest bond.", "The gap of a halide in r²SCAN+rVV10 is typically 25 to 35% too narrow, by our tests."], "caution": "Some of these results are doubtful; see the notes after them.", "values": {"magnetic_order": "ferromagnetic", "kind_of_order_is_decided_in_this_method": false, "net_moment_μB_per_formula_unit": 7.0, "magnetisation_T": 0.36, "site_moments_μB": {"Gd": 6.95}}, "structure": {"cell": {"a": 6.667, "b": 11.536, "c": 6.304, "beta": 110.51}, "sites": [["Gd", "2a", 0, 0, 0], ["In", "2a", 0, 0.668, 0], ["Cl", "4c", 0.227, 0.8256, 0.2514], ["Cl", "4c", 0.2317, 0.6633, 0.7578], ["Cl", "4c", 0.2443, 0.5141, 0.2467]], "relaxed_in": "r²SCAN+rVV10", "starting_structure": "a calculated one from the Open Quantum Materials Database"}, "ground_state": {"method": "r²SCAN+rVV10", "program": "dft", "energy_above_hull_meV_per_atom": 47}, "notes_on_the_results": {"notes": ["The lowest orders that were compared lie within 1 meV per magnetic atom of each other, so in this method the crystal would order only below about 10 K, if at all, unless other pairs of spins couple more strongly.", "The magnetic order is undecided, since the lowest states are too close to rank with confidence. One of them has opposed spins and no net moment, and the values are for another.", "This is the lowest state found from six collinear starts. With the full k-points, and relaxed only where that promised a gain, the best other state, in which the share of Gd–Gd pairs that are opposed is all at 6.30 Å, 2/3 at 6.66 Å and all at 7.40 Å, lies within 0.1 meV per Gd of it. The gap depends on the order: in r²SCAN+rVV10 and on the same k-points, another state, with opposed spins and no net moment, has a gap that is 0.06 eV wider."]}}